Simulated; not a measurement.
{"formula": "ZrTiCS", "space_group": "P-6m2", "property": "optical response and colour of a metal", "method": {"name": "r²SCAN", "program": "dft", "known_error": "In our tests on 21 metals, its reflectance near 633 nm missed the measured one by 4 percentage points in the median, but by 19 to 28 in copper, TiN and AuAl₂, and in an earlier test by 38 in VN."}, "notes": ["The spectrum is that of independent particles, without local fields or spin–orbit coupling. The free electrons' damping isn't calculated, but taken as 0.1 eV. The transitions between bands are smeared by 0.1 eV, and their lifetimes, which would smooth peaks and dips, are left out.", "A reflectance is a flat surface's at normal incidence, and the colour is that of its mirror reflection in daylight. They and ε are means over polarisations. The film is free-standing and has that mean ε, and the sunlight is AM1.5G. The sphere is far smaller than the wavelength, and a value for a range is a mean over photon energy. The dip is the lowest clear local minimum from 390 to 750 nm, and its place is only rough.", "The lowest plasmon is taken as the first energy at which ε₁ rises through zero with an ε₂ under 2, or under 5 if that zero is sharp. The strongest peak of energy loss can lie far higher. Over 8 eV ε₁ often grazes zero, so the plasmon can be many eV wide, and another zero could have counted. Its energy hasn't been tested against measurement."], "values": {"unscreened_plasma_energy_of_free_electrons_eV": 2.8, "least_unscreened_plasma_energy_over_polarisations_eV": 2.0, "polarisation_of_plasmon_and_onset": "across c", "lowest_plasmon_eV": 9.04, "interband_onset_eV": null, "reflectance_percent": {"450 nm": 32, "550 nm": 44, "633 nm": 47, "650 nm": 48}, "permittivity_at_633_nm": {"ε1": 1.2, "ε2": 12}, "dip_in_reflectance": {"wavelength_nm": 440, "reflectance_percent": 32}, "interband_ε2": {"0.5 eV": 52, "0.75 eV": 47, "1 eV": 36, "1.25 eV": 27, "1.5 eV": 17, "2 eV": 12, "3 eV": 9.9, "5 eV": 12}, "colour_CIELAB": {"L*": 72, "a*": 0, "b*": 12, "C*": 12}, "sunlight_absorbed_by_an_opaque_piece_percent": 48, "daylight_through_a_10_nm_film_percent": 39, "width_of_hyperbolic_range_eV": 0.0, "absorption_of_a_small_sphere_in_water_um2_per_um3": {"400 to 700 nm": 20, "700 to 1350 nm": 6.3}, "mean_interband_ε2_from_800_to_2500_nm": 35}, "structure": {"cell": {"a": 3.322, "c": 11.712}, "sites": [["Zr", "2g", 0, 0, 0.342], ["Ti", "2h", "1/3", "2/3", 0.1424], ["C", "2i", "2/3", "1/3", 0.2335], ["S", "1a", 0, 0, 0], ["S", "1d", "1/3", "2/3", 0.5]], "relaxed_in": "r²SCAN", "starting_structure": "a calculated one from the Open Quantum Materials Database"}, "ground_state": {"method": "r²SCAN", "program": "dft", "energy_above_hull_meV_per_atom": 35, "magnetic_order": "none"}, "notes_on_the_results": {"notes": ["The free electrons' plasma energy is 2.80 eV (3.1 across c and 2.0 along c). The plasmon is given for light polarised across c, where the crystal conducts best. That polarisation's ε₁ first rises through zero at 2.46 eV, but with an ε₂ of 7.0 that is too damped to count as a plasmon. The lowest zero that is sharp, or has little loss, is the plasmon at 9.04 eV.", "Up to 8 eV, the mean ε₂ of the transitions between bands has a local peak of 12 at 5.0 eV. For light polarised across c, the ε₂ of the transitions between bands is already over 1 at 0.3 eV, the lowest energy that is looked at, so no onset is given. A clear window, in which it stays under 1 just above the plasmon, is looked for only where the plasmon lies under 5 eV.", "At 633 nm, by axis, ε is −2.4 + 10i across c and 8.2 + 15i along c. Depending on the polarisation, it reflects 48% across c and 44% along c, a contrast of 4 points.", "Between 0.5 and 5 eV, a small sphere of it in water absorbs with its most prominent peak at 2.52 eV, where its cross-section for each volume is 24 μm² per μm³ and ε is 0.36 + 6.7i for the polarisation that absorbs most. By 5 eV that cross-section has risen further, to 37. The sphere's plasmon needs ε₁ near −3.5 and a small ε₂.", "From 0.36 eV to 2.46 eV, ε₁ is negative for one polarisation and positive for another, and that is the widest of several such stretches. But to count as hyperbolic it has to be larger in size than ε₂ in both, and no such range is 0.05 eV wide. Within that stretch it comes nearest at 1.75 eV, where ε is −6.7 + 12i across c and 7.8 + 14i along c."]}, "run_times": {"this_property": ["r²SCAN single point with independent-particle optics (8 atoms, 676 k-points, 91 bands, k·p interpolation between the k-points): 48 s on 4 vCPUs (Intel Xeon)."]}}